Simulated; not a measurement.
{"formula": "NH4ScAs2O7", "space_group": "P2_1/c", "property": "point defect", "of": {"defect": "Si on As's site", "site": ["As", "4e", 0.1321, 0.5937, 0.8298]}, "method": {"name": "HSE06 supercell at one k-point, with the atoms held where r²SCAN left them after a search in PBEsol, and corrected for its size", "program": "VASP 6.6.1, with our DFT code for the band gap and the permittivities, and pydefect 0.10.1 for the correction"}, "notes": ["This Si has no valence electron left to give once the defect's charge is −1, so at +1 the further holes are on the host's atoms. Only the nearest neighbours are listed, so longer bonds may be left out.", "The remaining notes are on the crystal's structure and ground state.", "The gap in r²SCAN is typically 20 to 30% too narrow, by our tests."], "caution": "Some of these results are doubtful; see the notes after them.", "structure": {"cell": {"a": 7.826, "b": 10.795, "c": 8.851, "beta": 107.8}, "sites": [["N", "4e", 0.1793, 0.1552, 0.0542], ["H", "4e", 0.1075, 0.1221, 0.1264], ["H", "4e", 0.0989, 0.2122, -0.0314], ["H", "4e", 0.2113, 0.08, -0.0023], ["H", "4e", 0.2967, 0.1964, 0.1214], ["Sc", "4e", 0.238, 0.6055, 0.2591], ["As", "4e", 0.1321, 0.5937, 0.8298], ["As", "4e", 0.4411, 0.6332, 0.6915], ["O", "4e", 0.0054, 0.5153, 0.2749], ["O", "4e", 0.0822, 0.7315, 0.741], ["O", "4e", 0.1467, 0.5964, 0.019], ["O", "4e", 0.306, 0.6121, 0.5075], ["O", "4e", 0.3435, 0.5493, 0.8156], ["O", "4e", 0.3582, 0.0691, 0.776], ["O", "4e", 0.4591, 0.7199, 0.2565]], "relaxed_in": "r²SCAN", "starting_structure": "a measured one from the Crystallography Open Database"}, "values": {"host_band_gap_eV": 5.89, "stable_charges": [1, 0, -1], "transition_levels": [{"charges": "+1/0", "above_valence_band_eV": 0.57, "below_conduction_band_eV": 5.32}, {"charges": "0/-1", "above_valence_band_eV": 1.43, "below_conduction_band_eV": 4.46}]}, "ground_state": {"method": "r²SCAN", "program": "our DFT code", "energy_above_hull_meV_per_atom": 20, "magnetic_order": "none"}, "notes_on_the_results": {"notes": ["The perfect crystal gains by a distortion that a defect or a carrier set off in another calculation, so it is probably unstable at 0 K, and these numbers are for the undistorted form.", "Charges from +1 to −1 were calculated, in a supercell of 120 atoms whose images lie 9.9 Å apart. There, at one mean-value k-point, away from Γ, VASP relaxed ten defect structures with PBEsol, and then, with r²SCAN, the best at each charge that the defect held. A relaxation stops, often at its first step in the second functional, once it is predicted to gain under 4 meV more in the first or 8 meV in the second, and that gain is counted. One that runs out of steps may have up to 50 meV left. The size correction (after Kumagai and Oba) uses a static permittivity of 7.8 to 8.7 by axis. Of two sites it is on the one that is lowest at a charge of −1, by 0.05 eV in PBEsol. Its other charges were started only there, and on another site its levels may differ.", "VASP then ran HSE06 on three of the defect's structures and on the perfect cell, with the atoms held. Those are the states that were stable in r²SCAN or might become so, and the hybrid hasn't tested any other charge. The valence-band top is the perfect cell's highest level, moved by r²SCAN's step from its k-point to the true top, and the gap of 5.9 eV is HSE06's by our DFT code.", "As the Fermi level rises through the gap, the defect's charge goes from +1 to 0, then −1. (+1/0) lies 0.57 eV above the valence-band top and 5.32 eV below the conduction-band bottom. (0/−1) lies 1.43 eV above the valence-band top and 4.46 eV below the conduction-band bottom.", "Counting from the valence-band top, the study from r²SCAN's energies, in the same gap, has (+1/0) at 0.25 eV; (0/−1) at 1.57 eV.", "At a charge of −1, it has 4 O at 1.59 to 1.70 Å, where As had 4 O at 1.64 to 1.76 Å. At a charge of 0, with one unpaired electron and 87% of the atoms' spin on two O, it has 4 O at 1.60 to 1.67 Å, where As had 4 O at 1.64 to 1.76 Å. At a charge of +1, it has 4 O at 1.55 to 1.68 Å, where As had 4 O at 1.64 to 1.76 Å, and lies 0.4 Å off the site, and one O atom has moved 0.8 Å off its site, and two O have formed a bond of 1.57 Å.", "In the study in r²SCAN, the last hole at a charge of +1 is bound hardly more deeply, if at all, than one that traps itself in the perfect crystal, which gains 0.95 eV with its self-interaction avoided. So it may belong or pass to the host, and that charge may not be stable. HSE06 often makes so wide a gap too narrow, by a few tenths of an eV or, in the widest, by over 2 eV, so levels may lie further from one edge or both than is given, and one just inside the true gap may be missed.", "The remaining notes are on the crystal's structure and ground state.", "Learned potentials relaxed some other structures of this formula and put them higher, and DFT didn't calculate them, so one may still be lower."], "on_the_method": {"known_error": "Only two deep acceptors' levels were checked, which were 0.06 and 0.13 eV deeper than measured."}}, "run_times": {"this_property": ["Our DFT code, r²SCAN single point, 2 runs (60 atoms): 6 s (16 k-points) and 25 s (60 k-points) on 16 vCPUs.", "Our DFT code, HSE06 single point (60 atoms, 8 k-points): 3.4 min on 32 vCPUs (Intel Xeon).", "Our DFT code, r²SCAN single point with band energies (60 atoms, 36 k-points, bands at 4 k-points): 23 s on 16 vCPUs (Intel Xeon).", "Our DFT code, r²SCAN DFPT Γ-point phonons, permittivity and Born charges with their ground state (60 atoms, 16 k-points, further k-points of its own for the field's response): 6.0 min on 16 vCPUs (Intel Xeon).", "pydefect, finite-size charge corrections, 11 runs: 2 to 4 s each on 4 vCPUs (Intel Xeon), summing to 28 s.", "Its runs, timed or not, include those on the perfect crystal, and the semilocal search for the defect's structures."]}}